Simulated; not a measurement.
{"formula": "Tl3Sc2InTe6", "space_group": "C2/m", "property": "Bader charges", "method": {"name": "r²SCAN+rVV10, with Bader's analysis of the density", "program": "our DFT code", "known_error": "In our tests on over 100 crystals, our DFT code's and VASP's mean charges of an element differed by 0.01 e in the median, and by about 0.3 e at most, in perchlorates, where our DFT code's match a calculation with all the electrons."}, "notes": ["A Bader charge is not an oxidation state: in a salt it's usually smaller, and in an alloy it also counts how the atoms share the space.", "Our own script averages the atoms' charges, and gives any maximum of the density on a bond between two like atoms of a non-metal or metalloid to those atoms.", "Electrons between the atoms, as in an electride, count as an atom's unless the density has a maximum there.", "The values leave out spin–orbit coupling."], "values": {"mean_charges_e": {"Tl": 0.48, "Sc": 1.7, "In": 0.94, "Te": -0.96}, "mean_basin_volumes_Å3": {"Tl": 31.3, "Sc": 12.1, "In": 19.7, "Te": 40.3}}, "structure": {"cell": {"a": 7.408, "b": 12.828, "c": 8.354, "beta": 107.15}, "sites": [["Tl", "2a", 0, 0, 0], ["Tl", "4g", 0, 0.3337, 0], ["Sc", "4h", 0, 0.1669, 0.5], ["In", "2d", 0, 0.5, 0.5], ["Te", "4i", 0.2309, 0, 0.7058], ["Te", "8j", 0.2374, 0.3313, 0.7061]], "relaxed_in": "r²SCAN+rVV10", "starting_structure": "a calculated one from the Alexandria database"}, "ground_state": {"method": "r²SCAN+rVV10", "program": "our DFT code", "energy_above_hull_meV_per_atom": 44, "magnetic_order": "none"}, "run_times": {"this_property": ["Our DFT code, r²SCAN+rVV10 single point with Bader charges (12 atoms, 240 k-points): 23 s on 16 vCPUs (Intel Xeon)."]}}